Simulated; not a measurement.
{"formula": "Ti2Mn2RhIrSi2", "space_group": "P-4m2", "property": "elastic stiffness", "method": {"name": "r²SCAN, from the stresses under strains of about 1% with the atoms relaxed, at 0 K", "program": "dft", "known_error": "In our tests of r²SCAN on semiconductors and insulators without moments, the bulk modulus was typically 6% from the measured one (167 crystals), and the shear modulus 4%, mostly too high (57)."}, "notes": ["The constants are the independent ones, in Voigt's notation, with x along a and y in the plane of a and b.", "The first three moduli are a polycrystal's, as Hill's means of Reuss's and Voigt's bounds, and they give the sound speeds and the Debye temperature. The hydrostatic bulk modulus is a single crystal's, in the limit of zero pressure. The minimum conductivity is Cahill's estimate of what vibrations alone would carry in the same solid fully disordered, at high temperature, and isn't the crystal's.", "An elastically stable crystal can still have unstable vibrations.", "The values leave out spin–orbit coupling.", "The remaining notes are on the crystal's structure and ground state.", "In an intermetallic compound, boride, carbide or silicide of a transition metal, the gap in r²SCAN can be too wide as well as too narrow."], "values": {"bulk_modulus_GPa": 249, "shear_modulus_GPa": 135, "young_modulus_GPa": 344, "poisson_ratio": 0.27, "elastically_stable": true, "elastic_constants_GPa": {"C11": 426, "C12": 169, "C13": 151, "C33": 445, "C44": 128, "C66": 147}, "density_g_per_cm3": 9.15, "hydrostatic_bulk_modulus_GPa": 249, "bulk_modulus_bounds_GPa": [249, 249], "shear_modulus_bounds_GPa": [135, 136], "universal_anisotropy_index": 0.02, "bulk_over_shear_modulus": 1.84, "young_moduli_along_x_y_z_GPa": [338, 338, 368], "linear_compressibilities_along_x_y_z_per_TPa": [1.34, 1.34, 1.34], "longitudinal_sound_speed_km_per_s": 6.85, "transverse_sound_speed_km_per_s": 3.85, "mean_sound_speed_km_per_s": 4.28, "debye_temperature_K": 547, "minimum_lattice_thermal_conductivity_W_per_m_K": 1.5}, "structure": {"cell": {"a": 4.149, "c": 5.868}, "sites": [["Ti", "2g", 0, 0.5, 0.2479], ["Mn", "1a", 0, 0, 0], ["Mn", "1c", 0.5, 0.5, 0.5], ["Rh", "1b", 0.5, 0.5, 0], ["Ir", "1d", 0, 0, 0.5], ["Si", "2g", 0, 0.5, 0.7499]], "relaxed_in": "r²SCAN", "starting_structure": "a calculated one from the Open Quantum Materials Database"}, "ground_state": {"method": "r²SCAN", "program": "dft", "energy_above_hull_meV_per_atom": 73, "magnetic_order": "none"}, "run_times": {"this_property": ["r²SCAN relaxation in a fixed cell for the elastic constants, 4 runs (8 atoms, 490 k-points): from 12 s (3 steps) to 22 s (5 steps) on 16 vCPUs (AMD EPYC), summing to 67 s."]}}